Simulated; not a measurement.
{"formula": "Sr2NiRuO6", "space_group": "I4/m", "property": "Bader charges", "method": {"name": "r²SCAN+U (U = 2.4 eV on Ni), with Bader's analysis of the density", "program": "our DFT code", "known_error": "In our tests on over 100 crystals, our DFT code's and VASP's mean charges of an element differed by 0.01 e in the median, and by about 0.3 e at most, in perchlorates, where our DFT code's match a calculation with all the electrons."}, "notes": ["A Bader charge is not an oxidation state: in a salt it's usually smaller, and in an alloy it also counts how the atoms share the space.", "Our own script averages the atoms' charges, and gives any maximum of the density on a bond between two like atoms of a non-metal or metalloid to those atoms.", "Electrons between the atoms, as in an electride, count as an atom's unless the density has a maximum there.", "The remaining notes are on the crystal's structure and ground state.", "r²SCAN+U can choose the wrong magnetic order, or give one to a crystal that really has none."], "caution": "The crystal's structure or ground state is in some doubt; see the notes after the results.", "structure": {"cell": {"a": 5.502, "c": 7.936}, "sites": [["Sr", "4d", 0, 0.5, 0.25], ["Ni", "2a", 0, 0, 0], ["Ru", "2b", 0, 0, 0.5], ["O", "4e", 0, 0, 0.2575], ["O", "8h", 0.2231, 0.2917, 0]], "relaxed_in": "r²SCAN+U (U = 2.4 eV on Ni)", "starting_structure": "a calculated one from the Alexandria database"}, "values": {"mean_charges_e": {"Sr": 1.64, "Ni": 1.41, "Ru": 2.22, "O": -1.15}, "mean_basin_volumes_Å3": {"Sr": 15.5, "Ni": 8.1, "Ru": 9.1, "O": 12.0}}, "ground_state": {"method": "r²SCAN+U", "program": "our DFT code", "energy_above_hull_meV_per_atom": 8, "magnetic_order": "ferromagnetic"}, "notes_on_the_results": {"notes": ["The remaining notes are on the crystal's structure and ground state.", "The Ru ions lie on a symmetry axis and, by a rough count from the net moment, may have their d level partly filled. Uniform strains that split it led to no clearly lower state, but no run started from a Jahn–Teller distortion that alternates from ion to ion. So r²SCAN+U could have missed a gap that needs such a distortion, or an order of the orbitals or charges.", "The crystal comes out as a metal with its U, which suits insulators: a U favours moments, and an order of charges or orbitals that would open a gap can be missed.", "The ground state leaves out spin–orbit coupling, which is strong on Ru, and can change or remove the moments, and with them the order and any gap."]}, "run_times": {"this_property": ["Our DFT code, r²SCAN+U single point with Bader charges (10 atoms, 1,024 k-points, spin-polarised): 29 s on 16 vCPUs (AMD EPYC)."]}}